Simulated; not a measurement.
{"formula": "Zn4OF6", "space_group": "P4_2/nmc", "property": "refractive index and optical absorption", "method": {"name": "r²SCAN by independent particles, moved to HSE06's gap, without excitons, local fields, phonons or spin–orbit coupling", "program": "dft", "known_error": "In our tests on 54 crystals with direct gaps over 1.2 eV, it missed the refractive index measured below the gap by 3% on average, while Abbe numbers were about a quarter too high, and absorption near the edge was often only half the measured."}, "notes": ["The remaining notes are on the crystal's structure and ground state.", "The gap of a halide in r²SCAN is typically 25 to 35% too narrow, by our tests."], "caution": "The crystal's structure or ground state is in some doubt; see the notes after the results.", "structure": {"origin_choice": 2, "cell": {"a": 6.864, "c": 5.067}, "sites": [["Zn", "8g", 0.25, 0.5067, 0.0523], ["O", "2a", 0.75, 0.25, 0.75], ["F", "4d", 0.25, 0.25, 0.3989], ["F", "8f", 0.5427, 0.4573, 0.25]], "relaxed_in": "r²SCAN", "starting_structure": "a guess, made by putting other elements into another crystal's structure, and relaxing or resizing it with learned potentials"}, "values": {"refractive_index_at_long_wavelengths": 1.61, "electronic_permittivity": 2.58, "refractive_index_at_589_nm": 1.62, "birefringence_at_long_wavelengths": 0.005, "birefringence_at_589_nm": 0.006, "abbe_number": 66, "onset_of_direct_absorption_at_1_per_μm_eV": 5.52, "onset_above_band_gap_eV": 0.35, "onset_of_direct_absorption_at_10_per_μm_eV": 6.88, "direct_absorption_at_589_nm_per_μm": 0, "efficiency_of_an_ideal_solar_cell_0.5_μm_thick_by_direct_absorption_percent": 0.0}, "ground_state": {"method": "r²SCAN", "program": "dft", "energy_above_hull_meV_per_atom": 41, "magnetic_order": "none"}, "notes_on_the_results": {"notes": ["Every transition is moved up by 1.59 eV, which makes the least direct gap 5.27 eV, as in HSE06. The band gap in HSE06 is 5.18 eV, and without phonons nothing is absorbed between the two.", "The transition across r²SCAN's least direct gap, at Γ, is weak: its Kane energy 2|p|²/m is 0.42 eV, as a mean over polarisations (0.63 across c and 0.00 along c). That is summed over the 2 transitions within about 0.03 eV of the lowest. The first transition at that point whose mean Kane energy is 1 eV or more lies 1.52 eV higher.", "The polarisations' onsets lie close together: their spread, from where one reaches 1 per μm to where all do, is 0.06 eV.", "Up to 12 eV, the mean ε₂, smoothed, has a peak of 1.2 at 8.5 eV.", "The onsets share the error of HSE06's gap. In our tests on crystals other than halides to which it gave 4 to 6 eV, HSE06 missed 14 measured band gaps by 0.4 eV on average, nearly always too narrow, and 28 edges of absorption by as much, either way.", "The remaining notes are on the crystal's structure and ground state.", "Learned potentials relaxed some other structures of this formula and put them higher, and DFT didn't calculate them, so one may still be lower."]}, "run_times": {"this_property": ["HSE06 single point with band energies (22 atoms, 36 k-points, bands at 5 k-points): 26 s on 16 vCPUs (AMD EPYC).", "r²SCAN single point with independent-particle optics, 2 runs (22 atoms, 72 k-points): 18 s (1 k-point for the optics, 35 empty bands) and 5.7 min (57 empty bands) on 4 vCPUs (AMD EPYC).", "Together these used 31 vCPU-minutes."]}}